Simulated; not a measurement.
{"formula": "Ba3SrCa2Mo2O12", "space_group": "P-4m2", "property": "band gap under pressure", "method": {"name": "r²SCAN, from cells of slightly less and more volume with the shape and atoms relaxed, at 0 K", "program": "dft", "known_error": "In our tests of r²SCAN on nine mostly stiff crystals without moments, the gap's dE/d ln V was on average 1.0 eV from the measured one and its dE/dP 7 meV per GPa, though a soft crystal's error per GPa can be many times that."}, "notes": ["The remaining notes are on the crystal's structure and ground state.", "The gap in r²SCAN is typically 20 to 30% too narrow, by our tests."], "caution": "Some of these results are doubtful; see the notes after them.", "values": {"gap_slope_with_pressure_meV_per_GPa": 12.7, "gap_slope_with_log_volume_eV": -1.57, "least_direct_gap_slope_with_log_volume_eV": null, "hydrostatic_bulk_modulus_GPa": 124}, "structure": {"cell": {"a": 5.909, "c": 8.354}, "sites": [["Ba", "1a", 0, 0, 0], ["Ba", "1b", 0.5, 0.5, 0], ["Ba", "1c", 0.5, 0.5, 0.5], ["Sr", "1d", 0, 0, 0.5], ["Ca", "2g", 0, 0.5, 0.2493], ["Mo", "2g", 0, 0.5, 0.7463], ["O", "2g", 0, 0.5, 0.5184], ["O", "2g", 0, 0.5, 0.9771], ["O", "8l", 0.2281, 0.2693, 0.7462]], "relaxed_in": "r²SCAN", "starting_structure": "a calculated one from the Materials Project"}, "ground_state": {"method": "r²SCAN", "program": "dft", "energy_above_hull_meV_per_atom": 18, "band_gap_eV": 2.48, "magnetic_order": "none"}, "notes_on_the_results": {"notes": ["With 2% less and more volume (steps of 0.02 in ln V), and the shape and atoms relaxed, the pressure changes by +2.60 and −2.36 GPa, which is a bulk modulus of 124 GPa. Each 1% of volume changes a by 0.33% and c by 0.34%.", "The r²SCAN gap changes by +32 meV when squeezed and by −31 meV when stretched, so dE/d ln V is −1.57 eV and dE/dP is 12.7 meV per GPa.", "The least direct gap is given no slope, since the cell folds the bands of a smaller one.", "A small strain leads to a lower energy, so the structure may be unstable, and these results are for it with its symmetry kept."]}, "run_times": {"this_property": ["r²SCAN relaxation in a fixed cell, 5 runs (20 atoms, 150 k-points): from 13 s (1 step) to 27 s (4 steps) on 16 vCPUs (AMD EPYC), summing to 1.7 min.", "r²SCAN single point with band energies, 3 runs (20 atoms, 36 k-points, bands at 15 k-points): 25 to 26 s each on 4 vCPUs (AMD EPYC), summing to 77 s.", "Together these used 33 vCPU-minutes."]}}